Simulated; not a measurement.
{"material": "amorphous SiO₂/largely crystalline HfO₂ with an oxide layer of 50% Dy and 50% Li", "family": "dipole layers between amorphous silica and largely crystalline hafnia", "design": {"dopant": "Li", "codopant": "Dy", "share": 50}, "added_cations_1e14_per_cm2": {"Dy": 3.63, "Li": 3.63}, "method": "Learned potentials made this structure. NEP89 quenched the two films, and PET-MAD relaxed them, and then, with every mass set to 25 u, melted the middle of the stack at 5000 K, held it at 3200 K for 4.5 ps, cooled it to 1400 K in 9 ps and then to 100 K, and relaxed it. r²SCAN in our DFT code at 500 eV (PAW, Γ point, dipole correction) then relaxed it for up to 12 steps, towards 0.12 eV/Å. Atoms tagged 0 stayed where the potentials put them, and those tagged 2 moved as one body. The undoped stacks' and crystalline oxides' values were calculated beforehand in our DFT code, with the same PAW files. A threshold shift is the vacuum step of a blank, which is the same stack with a layer of HfO₂, less this stack's. The learned potential is poor for open 4f shells, so it melted Y in place of Dy, and only the DFT relaxation tells the two apart. There Dy is trivalent, with its 4f electrons held in the core, so their levels are left out of the gap.", "check_against_measurements": "This method missed its check: for six elements, differences between mean shifts were 0.32 V off, where 0.25 was allowed and predicting no change gives 0.44. That supports a large change's direction, and not its size. The other quantities are unchecked. Measured with Dy alone, in other stacks: about −0.25 V from a 1 nm cap, of which an unknown share reached the interface (Van Elshocht et al., Journal of Vacuum Science and Technology B 27, 209, 2009). No measured shift was compared for Li.", "limits": "There is no silicon channel, gate metal or fixed charge, and the layer was put at the interface by hand. The potentials have no explicit long-range electrostatics. PET-MAD's energies favour large dipoles more than r²SCAN's do, so it probably exaggerates differences between layers. The slab's free faces can set its gap. The melt's height is fixed by an assumed volume for each oxide, which the added thickness mostly repeats.", "note": "This is one small glass. Its step scatters from glass to glass by 0.6 to 1.2 V, depending on the layer, so only the mean of many is a prediction. A state's shares are as our DFT code divides it among the atoms, and another division would give other shares.", "caution": "Some of these results are doubtful; see the notes after them.", "zero_of_the_shifts": "The blank only adds HfO₂ to HfO₂, which should shift nothing, yet its vacuum step lies 0.26 ± 0.05 V from that of the stack with no layer, for an unknown cause. So the zero of these shifts is unsure by about that much, and those from the blank were mostly more negative than the measured ones.", "threshold_shift_of_all_cells_V": {"mean": -0.614, "standard_error": 0.071, "cells": 128, "mean_from_the_stack_with_no_layer": -0.349}, "r2SCAN": {"vacuum_step_hafnia_less_silica_eV": -1.339, "slab_gap_eV": 4.149, "highest_filled_state_shares": {"Si": 0.02, "O": 0.95, "Hf": 0.02, "Dy": 0.01, "Li": 0.0}, "lowest_empty_state_shares": {"Si": 0.0, "O": 0.38, "Hf": 0.53, "Dy": 0.01, "Li": 0.08}, "threshold_shift_V": -0.262, "largest_force_left_eV_per_angstrom": 0.499, "dopants": {"Dy": {"effective_coordination_number": 5.04, "oxygen_bond_angstrom": 2.248, "share_of_its_oxygens_on_Si": 0.45, "share_of_its_oxygens_on_Hf": 0.75}, "Li": {"effective_coordination_number": 3.5, "oxygen_bond_angstrom": 1.998, "share_of_its_oxygens_on_Si": 0.53, "share_of_its_oxygens_on_Hf": 0.67}}, "Si_O_Si_bridges": 40, "oxygens_on_one_Si": 16, "O_O_bonds": 0}, "structure_from_the_learned_potentials": {"cell_angstrom": [10.5, 10.5, 28.0], "elements": "Si Si Si Si O Si O O O O O O O O Si O Si O O O O Si Si O Si O Si Si O Si O Si O O Si O O Si Si O Si O O O Si O Si O O O O O O O O Si O O O Si O O O O O O Si O O O Si O O O O Hf Hf Hf O O Hf O Hf O Hf O O Hf O O Hf Hf O O Hf Hf O O Hf Hf O O O O Hf O O Hf O Hf O O Hf O O O O O O O Hf O O O O Hf Hf O O O O O Hf Hf O O O O O O O O Hf Hf Dy O Dy Li O Li O Li O O O O Dy Dy Li O", "tags": "1011010101001010100110011001000000101001000111001101111100101101010111101222222221111221111221211111112211122121212122121112112122111222121222221111111111111111", "positions_angstrom": [[7.893, 4.732, 16.813], [0.029, 0.477, 6.159], [4.248, 1.105, 10.886], [1.357, 0.898, 9.735], [0.359, 4.674, 5.52], [8.945, 1.575, 10.282], [9.82, 3.483, 7.542], [8.266, 1.577, 11.735], [0.684, 6.24, 7.73], [7.865, 6.61, 12.057], [0.181, 1.954, 5.508], [3.672, 9.9, 7.811], [10.002, 7.102, 10.443], [10.15, 7.222, 5.531], [4.487, 3.838, 9.461], [7.643, 7.976, 5.609], [10.362, 6.08, 9.185], [6.54, 6.491, 7.407], [8.519, 3.264, 5.239], [4.954, 0.02, 9.92], [9.082, 2.263, 14.073], [5.299, 6.483, 8.419], [2.772, 0.63, 7.21], [9.153, 5.747, 17.053], [0.184, 9.133, 13.536], [7.267, 3.893, 7.461], [9.726, 9.904, 8.68], [1.942, 4.635, 11.075], [4.418, 3.445, 7.91], [9.18, 8.419, 6.036], [9.658, 9.838, 5.36], [4.358, 3.107, 6.34], [4.987, 6.878, 5.328], [2.139, 1.494, 8.438], [9.494, 6.602, 11.989], [1.559, 10.446, 6.368], [3.525, 6.712, 14.337], [0.732, 6.16, 6.1], [6.57, 6.749, 5.819], [5.281, 7.992, 9.002], [3.713, 6.039, 5.991], [9.44, 8.628, 7.655], [3.912, 6.239, 7.595], [4.869, 2.567, 10.425], [4.211, 9.218, 9.241], [2.71, 5.726, 12.14], [8.556, 4.02, 8.416], [9.779, 0.637, 7.604], [6.366, 5.341, 17.339], [9.99, 5.148, 12.512], [2.232, 6.563, 5.598], [0.08, 1.734, 10.299], [5.457, 5.23, 9.536], [5.286, 5.547, 12.867], [8.352, 2.946, 9.618], [8.584, 0.985, 13.211], [7.074, 5.351, 5.168], [8.817, 5.601, 8.739], [9.644, 10.298, 13.05], [9.993, 3.36, 5.931], [0.767, 5.044, 10.032], [2.574, 0.98, 10.819], [3.708, 4.437, 5.643], [0.701, 9.915, 9.397], [3.584, 1.677, 6.251], [1.521, 3.432, 12.007], [7.146, 3.866, 5.837], [3.079, 4.305, 9.988], [3.184, 8.617, 10.304], [8.632, 0.055, 9.698], [3.787, 5.348, 13.456], [5.812, 2.971, 5.606], [0.678, 0.457, 19.044], [0.691, 6.906, 22.779], [7.694, 6.906, 22.772], [4.194, 0.287, 21.301], [5.943, 2.952, 22.402], [7.693, 0.289, 21.303], [5.943, 4.422, 21.009], [9.446, 6.951, 20.816], [9.442, 2.952, 22.408], [4.427, 0.701, 12.436], [5.253, 10.291, 14.02], [4.066, 0.389, 19.11], [0.779, 9.871, 16.972], [5.945, 6.95, 20.816], [9.444, 4.423, 21.018], [2.931, 2.29, 15.21], [5.458, 8.573, 12.942], [0.716, 4.282, 15.167], [0.182, 3.488, 13.541], [7.694, 5.537, 21.299], [7.689, 4.1, 22.829], [7.207, 0.559, 13.977], [0.694, 5.539, 21.304], [4.352, 4.376, 17.684], [3.538, 3.993, 14.258], [7.735, 5.722, 19.287], [9.5, 1.746, 18.613], [2.399, 1.829, 18.619], [2.76, 3.278, 16.998], [0.381, 9.25, 15.135], [2.44, 1.703, 20.819], [2.442, 9.675, 21.018], [7.928, 9.443, 16.977], [4.09, 2.963, 19.092], [4.42, 5.701, 19.202], [0.691, 0.29, 21.305], [5.945, 1.7, 20.819], [6.036, 6.911, 18.697], [2.44, 6.954, 20.821], [8.306, 3.33, 17.673], [4.193, 5.538, 21.3], [5.039, 7.858, 17.295], [4.195, 6.904, 22.774], [2.078, 8.433, 17.415], [9.442, 9.674, 21.013], [4.194, 4.097, 22.827], [2.176, 0.874, 16.79], [5.944, 9.672, 21.012], [5.724, 1.325, 18.609], [7.683, 0.811, 19.199], [7.546, 4.361, 15.301], [0.693, 1.657, 22.779], [2.987, 5.831, 16.986], [9.354, 6.961, 18.72], [2.443, 2.951, 22.405], [1.602, 9.355, 12.805], [7.692, 9.348, 22.829], [0.69, 9.349, 22.83], [9.815, 8.584, 17.677], [3.815, 9.325, 14.963], [3.457, 7.735, 16.19], [2.442, 8.202, 22.406], [4.194, 9.346, 22.828], [0.694, 4.1, 22.832], [9.371, 0.566, 16.965], [7.694, 1.657, 22.778], [1.475, 1.833, 14.03], [4.192, 1.655, 22.773], [2.443, 4.424, 21.015], [9.443, 1.703, 20.822], [5.944, 8.2, 22.402], [9.442, 8.201, 22.402], [0.982, 4.782, 17.186], [0.63, 2.987, 18.506], [3.298, 8.113, 12.383], [2.253, 7.127, 18.927], [7.522, 8.256, 18.569], [6.973, 3.997, 18.994], [4.8, 1.575, 14.998], [1.969, 0.725, 12.642], [6.471, 0.348, 16.929], [5.768, 2.877, 17.317], [7.418, 8.434, 15.409], [0.6, 6.022, 19.06], [6.726, 7.045, 13.821], [6.982, 2.206, 15.566], [6.437, 5.531, 11.326], [10.037, 7.718, 13.062]]}, "structure_after_r2SCAN": {"cell_angstrom": [10.5, 10.5, 28.0], "elements": "Si Si Si Si O Si O O O O O O O O Si O Si O O O O Si Si O Si O Si Si O Si O Si O O Si O O Si Si O Si O O O Si O Si O O O O O O O O Si O O O Si O O O O O O Si O O O Si O O O O Hf Hf Hf O O Hf O Hf O Hf O O Hf O O Hf Hf O O Hf Hf O O Hf Hf O O O O Hf O O Hf O Hf O O Hf O O O O O O O Hf O O O O Hf Hf O O O O O Hf Hf O O O O O O O O Hf Hf Dy O Dy Li O Li O Li O O O O Dy Dy Li O", "tags": "1011010101001010100110011001000000101001000111001101111100101101010111101222222221111221111221211111112211122121212122121112112122111222121222221111111111111111", "positions_angstrom": [[7.213, 5.537, 16.562], [0.029, 0.477, 6.159], [4.302, 1.161, 10.857], [1.387, 0.882, 9.738], [0.359, 4.674, 5.52], [8.978, 1.576, 10.284], [9.82, 3.483, 7.542], [8.322, 1.572, 11.733], [0.684, 6.24, 7.73], [7.563, 7.281, 11.936], [0.181, 1.954, 5.508], [3.672, 9.9, 7.811], [9.758, 7.468, 10.21], [10.15, 7.222, 5.531], [4.441, 3.88, 9.46], [7.643, 7.976, 5.609], [10.277, 6.283, 9.137], [6.54, 6.491, 7.407], [8.519, 3.264, 5.239], [4.993, 0.112, 9.827], [8.69, 2.991, 13.862], [5.299, 6.483, 8.419], [2.772, 0.63, 7.21], [8.477, 6.563, 16.748], [-0.047, 9.619, 13.543], [7.267, 3.893, 7.461], [9.726, 9.904, 8.68], [1.906, 4.863, 11.022], [4.418, 3.445, 7.91], [9.18, 8.419, 6.036], [9.658, 9.838, 5.36], [4.358, 3.107, 6.34], [4.987, 6.878, 5.328], [2.139, 1.494, 8.438], [9.182, 7.172, 11.779], [1.559, 10.446, 6.368], [2.891, 7.478, 14.068], [0.732, 6.16, 6.1], [6.57, 6.749, 5.819], [5.265, 7.99, 9.032], [3.713, 6.039, 5.991], [9.44, 8.628, 7.655], [3.912, 6.239, 7.595], [4.881, 2.647, 10.438], [4.24, 9.275, 9.236], [2.617, 5.938, 12.038], [8.556, 4.02, 8.416], [9.779, 0.637, 7.604], [5.686, 6.161, 16.996], [9.589, 5.671, 12.207], [2.232, 6.563, 5.598], [0.118, 1.714, 10.341], [5.404, 5.276, 9.563], [5.041, 6.187, 13.047], [8.393, 2.943, 9.618], [8.329, 1.492, 13.344], [7.074, 5.351, 5.168], [8.817, 5.601, 8.739], [9.271, 10.75, 13.788], [9.993, 3.36, 5.931], [0.78, 5.474, 10.066], [2.612, 1.083, 10.801], [3.708, 4.437, 5.643], [0.717, 9.923, 9.369], [3.584, 1.677, 6.251], [1.231, 3.739, 11.929], [7.146, 3.866, 5.837], [3.004, 4.31, 9.98], [3.179, 8.784, 10.305], [8.643, 0.066, 9.701], [3.474, 6.05, 13.461], [5.812, 2.971, 5.606], [0.067, 1.34, 18.727], [0.048, 7.84, 22.416], [7.052, 7.839, 22.409], [3.551, 1.22, 20.938], [5.3, 3.885, 22.039], [7.051, 1.222, 20.94], [5.301, 5.356, 20.646], [8.803, 7.884, 20.453], [8.8, 3.885, 22.045], [4.475, 0.651, 12.347], [5.157, 10.622, 14.312], [3.487, 1.33, 18.765], [0.295, 10.649, 16.814], [5.302, 7.883, 20.453], [8.802, 5.356, 20.654], [2.55, 2.916, 15.085], [5.235, 8.939, 13.254], [0.138, 5.229, 14.809], [-0.238, 4.155, 13.335], [7.051, 6.47, 20.936], [7.047, 5.033, 22.466], [6.833, 1.309, 13.906], [0.051, 6.472, 20.941], [3.634, 5.293, 17.186], [3.304, 4.841, 14.552], [7.059, 6.619, 18.927], [8.863, 2.644, 18.283], [1.782, 2.755, 18.327], [2.019, 4.116, 16.744], [0.55, 9.423, 15.081], [1.798, 2.636, 20.456], [1.8, 10.608, 20.655], [7.35, 10.491, 16.895], [3.564, 3.895, 18.693], [3.766, 6.581, 18.814], [0.049, 1.223, 20.941], [5.303, 2.633, 20.456], [5.344, 7.814, 18.308], [1.797, 7.887, 20.458], [7.49, 4.159, 17.468], [3.551, 6.471, 20.937], [4.28, 8.607, 16.894], [3.552, 7.837, 22.411], [1.558, 9.366, 17.443], [8.8, 10.607, 20.65], [3.552, 5.03, 22.464], [1.742, 1.637, 16.604], [5.302, 10.605, 20.649], [5.066, 2.292, 18.182], [7.032, 1.571, 18.753], [6.992, 5.27, 14.998], [0.05, 2.59, 22.416], [2.181, 6.717, 16.711], [8.7, 7.824, 18.378], [1.801, 3.884, 22.041], [1.134, 10.152, 12.592], [7.049, 10.281, 22.466], [0.048, 10.282, 22.467], [9.21, 9.437, 17.326], [3.281, 10.094, 14.722], [2.593, 8.594, 15.852], [1.8, 9.135, 22.043], [3.551, 10.28, 22.465], [0.051, 5.033, 22.469], [8.866, 1.437, 16.68], [7.051, 2.59, 22.415], [1.016, 2.522, 14.044], [3.55, 2.588, 22.41], [1.801, 5.357, 20.652], [8.8, 2.636, 20.459], [5.301, 9.133, 22.039], [8.8, 9.134, 22.039], [0.272, 5.615, 16.844], [-0.056, 3.861, 18.199], [3.118, 9.135, 12.451], [1.703, 7.836, 18.577], [6.875, 9.151, 18.31], [6.12, 4.994, 18.805], [4.262, 2.171, 14.43], [1.387, 1.604, 12.416], [5.74, 1.213, 16.478], [4.866, 3.654, 16.668], [6.786, 9.413, 15.352], [-0.072, 6.882, 18.734], [6.631, 7.51, 13.898], [6.12, 3.17, 14.942], [6.001, 6.287, 11.334], [9.782, 8.271, 12.89]]}, "notes_on_the_results": {"known_limit": "Where our DFT code holds a lanthanide's 4f shell in the core, it uses pslibrary's PAW files with an added f projector. That projector was set by agreement with VASP, so a repeat in VASP isn't wholly independent. "}, "run_times": ["melt and quench of 2 cells with the learned potential PET-MAD, 64 runs (160 atoms): 2,082 to 7,195 s each on 4 vCPUs (AMD EPYC, Intel Xeon).", "r²SCAN relaxation in our DFT code, 128 runs (160 atoms): 103 to 866 s each on 16 vCPUs (AMD EPYC, Intel Xeon).", "HSE06 single point in our DFT code, 4 runs (160 atoms): 633 to 886 s each on 16 vCPUs (AMD EPYC, Intel Xeon)."]}